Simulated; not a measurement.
{"material": "amorphous Si₅₈Mg₃₄Ca₈ oxynitride with 24% N", "family": "silicate glasses and oxynitrides", "design": {"base": "Si", "second": "Mg", "second_percent": 34, "third": "Ca", "third_percent": 8, "fourth": null, "fourth_percent": 0, "nitrogen": 24}, "nominal_atomic_percent": {"Ca": 3.32, "Mg": 14.1, "N": 14.04, "O": 44.47, "Si": 24.06}, "method": "One cell of this glass, which learned potentials quenched from the melt and DFT then relaxed. One cell's values scatter about the glass's. Springs kept the hot anions from pairing. So fast a quench leaves more disorder than a real glass has, and the composition may really crystallise or unmix. VASP then calculated the cells in r²SCAN+rVV10 at one k-point, without spin. A cell counts as relaxed if no force is over 0.15 eV/Å. A learned potential proposes how the ions follow a strain or a field, and directions in which it slides are pinned. That can leave one cell's modulus a fifth too high. The moduli are Voigt's averages, an upper bound. Neighbours are counted within 1.32 times the cation's usual distance to its three nearest anions, and their means are over the cations. The mean bond length averages each kind of bond's median. The formation energy is from the elements' crystals and molecules, whose runs had their own cutoff and k-meshes, with no correction. The electrons' responses are plain r²SCAN's. The spectrum is of independent electrons on a finer mesh, with the empty bands raised by HSE06's shift. Tauc's line is fitted where α is 30,000 to 200,000 per cm, and no gap is given where it ends well below the cells' lowest transitions. The index is at 633 nm, from ε∞ in a finite field, with that spectrum's dispersion.", "check_against_measurements": {"summary": "Against measurements on dense films and bulk glasses of oxides and oxynitrides, this method's mean error, and its root-mean-square error in a change, were: density 1% low and 5% (45 cases); Young's modulus 18% low and 21% (29 cases); index 1% high and 3% (34 cases); dielectric constant κ 3% low and 37% (76 cases); Tauc gap 13% low and 23% (31 cases, and 1 with no value). Over amorphous materials of all sorts, they were 1% high and 2% for 50 bond lengths, and 1% high and 13% for 53 coordination numbers. No formation energy or thermal conductivity was compared.", "properties": {"density": {"bar": "met", "least_change_taken_as_resolved": "12%"}, "Young's modulus": {"bar": "missed, with an error in a change of 21% (23% among films), against a bar of 11% and 64% for predicting no change", "least_change_taken_as_resolved": "26%"}, "refractive index": {"bar": "missed, with an error in a change of 4.1% among films, against a bar of 3.5% and 19% for predicting no change", "least_change_taken_as_resolved": "7%"}, "dielectric constant κ": {"bar": "missed, with an error in a change of 37% (45% among films), against a bar of 15% and 90% for predicting no change", "least_change_taken_as_resolved": "45%"}, "Tauc gap": {"bar": "missed, with an error in a change of 23%, against a bar of 9% and 39% for predicting no change", "least_change_taken_as_resolved": "26%"}, "mean bond length": {"bar": "missed, with an error in a change of 2.7% among films, against a bar of 2% and 22% for predicting no change", "least_change_taken_as_resolved": "4%"}, "mean coordination number": {"bar": "missed, with an error in a change of 13% (15% among films), against a bar of 10% and 69% for predicting no change", "least_change_taken_as_resolved": "17%"}}}, "atoms_in_the_cell": {"Ca": 3, "Mg": 14, "N": 14, "O": 44, "Si": 24}, "density_g_per_cm3": 2.787, "youngs_modulus_gpa": 122.966, "mean_coordination": 4.366, "mean_bond_length_angstrom": 1.873, "formation_energy_ev_per_atom": -2.548, "bulk_modulus_gpa": 86.419, "shear_modulus_gpa": 48.686, "failures": [], "structure_from_the_learned_potential": {"cubic_cell_side_angstrom": 10.707, "positions_angstrom": {"Ca": [[6.84, 9.101, 6.139], [1.787, 9.617, 2.949], [4.636, 10.509, 9.748]], "Mg": [[7.471, 8.331, 1.902], [3.531, 4.343, 5.16], [5.751, 4.641, 1.491], [2.687, 2.087, 7.752], [4.597, 6.804, 6.045], [1.106, 4.836, 10.23], [6.883, 0.629, 2.068], [3.093, 8.16, 8.303], [0.473, 9.838, 10.37], [9.588, 7.271, 4.425], [4.387, 1.848, 1.856], [3.497, 7.079, 0.74], [9.637, 0.393, 2.291], [5.696, 4.205, 8.451]], "N": [[3.095, 4.376, 9.316], [10.402, 9.382, 6.749], [6.271, 6.303, 8.707], [0.766, 7.205, 3.379], [7.813, 4.523, 1.399], [6.761, 6.568, 5.894], [5.71, 4.932, 3.71], [6.99, 0.087, 9.372], [7.929, 6.714, 3.193], [2.372, 6.452, 7.671], [9.456, 9.405, 9.47], [6.812, 3.188, 9.777], [0.956, 1.156, 7.179], [9.114, 0.852, 5.895]], "O": [[9.47, 4.018, 9.981], [0.776, 8.603, 1.12], [8.174, 7.927, 7.577], [4.193, 3.497, 0.906], [1.656, 3.053, 0.438], [5.429, 7.588, 4.067], [7.426, 2.998, 4.94], [9.487, 2.796, 7.627], [6.041, 9.571, 2.553], [8.313, 9.987, 1.144], [3.956, 0.631, 6.445], [3.307, 1.668, 9.654], [0.311, 2.543, 2.675], [8.19, 1.867, 0.604], [2.445, 3.756, 6.733], [4.49, 8.737, 6.747], [2.12, 9.577, 6.067], [5.946, 2.335, 2.833], [8.479, 5.225, 7.64], [10.607, 2.953, 5.272], [4.534, 5.063, 6.965], [4.797, 2.768, 5.051], [0.405, 0.646, 0.967], [10.575, 7.281, 8.286], [4.021, 9.77, 4.282], [4.383, 8.13, 9.799], [5.34, 6.377, 0.635], [3.035, 6.31, 4.907], [9.873, 6.353, 1.357], [3.635, 8.416, 2.137], [5.226, 2.424, 7.638], [8.642, 8.959, 4.853], [0.378, 6.274, 5.782], [8.141, 0.868, 3.479], [1.72, 6.206, 0.809], [10.66, 10.349, 3.966], [2.624, 1.2, 2.195], [0.305, 4.863, 8.226], [1.801, 9.658, 8.669], [7.007, 8.288, 10.556], [6.428, 0.756, 5.647], [5.629, 1.052, 0.584], [9.703, 4.714, 3.455], [1.541, 4.544, 4.014]], "Si": [[10.313, 1.924, 6.525], [5.205, 1.705, 6.255], [9.613, 8.573, 8.056], [3.086, 4.902, 7.729], [1.305, 1.857, 1.542], [9.503, 4.209, 8.349], [3.674, 9.834, 5.86], [4.792, 8.79, 3.162], [7.985, 9.701, 10.213], [0.62, 7.09, 1.67], [7.842, 1.412, 4.948], [3.215, 3.12, 10.386], [8.783, 5.507, 2.294], [8.106, 3.508, 0.132], [6.071, 3.351, 4.065], [6.579, 6.323, 4.22], [0.751, 6.267, 7.411], [0.158, 3.653, 3.86], [1.11, 10.202, 7.256], [7.379, 6.444, 7.461], [5.821, 7.217, 10.017], [1.505, 6.176, 4.467], [9.751, 10.064, 5.279], [6.857, 1.539, 10.227]]}}, "structure_relaxed_by_dft": {"cubic_cell_side_angstrom": 10.662, "positions_angstrom": {"Ca": [[6.798, 9.032, 6.045], [1.779, 9.586, 2.958], [4.646, 10.503, 9.596]], "Mg": [[7.472, 8.304, 1.894], [3.499, 4.308, 5.106], [5.719, 4.637, 1.5], [2.648, 2.08, 7.744], [4.573, 6.758, 6.027], [1.08, 4.805, 10.176], [6.858, 0.624, 2.047], [3.094, 8.104, 8.292], [0.516, 9.82, 10.304], [9.538, 7.223, 4.425], [4.373, 1.819, 1.839], [3.474, 7.066, 0.748], [9.586, 0.439, 2.251], [5.675, 4.19, 8.423]], "N": [[3.079, 4.349, 9.269], [10.356, 9.311, 6.689], [6.216, 6.282, 8.676], [0.752, 7.187, 3.355], [7.77, 4.505, 1.403], [6.744, 6.526, 5.877], [5.659, 4.907, 3.705], [7.003, 0.089, 9.303], [7.884, 6.692, 3.181], [2.369, 6.417, 7.625], [9.453, 9.356, 9.433], [6.854, 3.179, 9.709], [0.942, 1.142, 7.144], [9.062, 0.833, 5.884]], "O": [[9.49, 4.012, 9.978], [0.827, 8.582, 1.094], [8.111, 7.922, 7.548], [4.185, 3.486, 0.92], [1.645, 3.069, 0.463], [5.41, 7.573, 4.095], [7.387, 2.991, 4.942], [9.422, 2.765, 7.628], [6.028, 9.523, 2.525], [8.298, 9.951, 1.142], [3.919, 0.622, 6.466], [3.262, 1.646, 9.648], [0.267, 2.525, 2.669], [8.185, 1.855, 0.63], [2.428, 3.723, 6.685], [4.448, 8.694, 6.734], [2.088, 9.548, 5.96], [5.916, 2.294, 2.837], [8.441, 5.212, 7.645], [10.531, 2.958, 5.271], [4.528, 5.013, 6.912], [4.765, 2.739, 5.049], [0.412, 0.657, 0.939], [10.511, 7.225, 8.246], [4.053, 9.772, 4.273], [4.373, 8.13, 9.78], [5.32, 6.368, 0.662], [3.028, 6.284, 4.869], [9.813, 6.365, 1.336], [3.603, 8.365, 2.171], [5.202, 2.393, 7.654], [8.591, 8.918, 4.796], [0.366, 6.237, 5.743], [8.104, 0.863, 3.467], [1.711, 6.163, 0.805], [10.604, 10.323, 3.915], [2.603, 1.216, 2.229], [0.314, 4.817, 8.174], [1.819, 9.608, 8.593], [7.006, 8.248, 10.516], [6.386, 0.74, 5.635], [5.622, 1.052, 0.545], [9.652, 4.715, 3.447], [1.53, 4.517, 3.978]], "Si": [[10.248, 1.908, 6.515], [5.174, 1.689, 6.259], [9.571, 8.533, 8.013], [3.077, 4.866, 7.679], [1.29, 1.863, 1.546], [9.459, 4.184, 8.338], [3.653, 9.797, 5.837], [4.784, 8.759, 3.161], [7.981, 9.657, 10.162], [0.619, 7.074, 1.648], [7.802, 1.404, 4.935], [3.199, 3.118, 10.357], [8.738, 5.503, 2.279], [8.105, 3.494, 0.151], [6.033, 3.328, 4.058], [6.549, 6.288, 4.21], [0.748, 6.227, 7.37], [0.134, 3.641, 3.855], [1.101, 10.146, 7.19], [7.34, 6.425, 7.447], [5.8, 7.201, 9.992], [1.495, 6.155, 4.431], [9.703, 10.018, 5.229], [6.871, 1.536, 10.16]]}}, "run_times": ["melt and quench on the learned potential PET-MAD-S 1.6 (with VASP's single points, to correct its pressure), 6 runs (99 to 101 atoms): 5,185 to 7,983 s each on 4 vCPUs (AMD EPYC).", "r²SCAN+rVV10 relaxation in VASP, 6 runs (99 to 101 atoms): 225 to 579 s each on 16 vCPUs (AMD EPYC, Intel Xeon).", "r²SCAN response to a field in VASP, 4 runs (99 to 101 atoms): 899 to 1,563 s each on 16 vCPUs (AMD EPYC).", "r²SCAN+rVV10 force constants in VASP, 4 runs (99 to 101 atoms): 398 to 782 s each on 16 vCPUs (AMD EPYC, Intel Xeon).", "r²SCAN+rVV10 elastic constants in VASP, 6 runs (99 to 101 atoms): 572 to 1,198 s each on 16 vCPUs (AMD EPYC, Intel Xeon).", "HSE06 levels in VASP, 4 runs (99 to 101 atoms): 80 to 127 s each on 16 vCPUs (AMD EPYC, Intel Xeon).", "r²SCAN optical spectrum in VASP, 4 runs (99 to 101 atoms): 428 to 636 s each on 16 vCPUs (AMD EPYC, Intel Xeon)."]}